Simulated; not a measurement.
{"material": "monolayer MoSe₂ on TaSe₂", "family": "contacts to monolayer semiconductors", "design": {"channel": "MoSe2", "contact": "TaSe2", "face": null}, "system": "monolayer MoSe₂ on TaSe₂", "channel": "MoSe₂", "contact": "TaSe₂", "contact_structure": "2H", "contact_face": "(0001)", "method": "One unstrained sheet on a slab of the contact, relaxed in r²SCAN+rVV10 by our DFT code, with 0.1 eV of Gaussian smearing, from a structure that the learned potential PET-MAD had chosen and relaxed. The free sheet's HSE06 band edges, with spin–orbit shifts from r²SCAN in VASP, are placed by the electrostatic potential at the sheet's innermost atoms. The values are the cells' weighted mean.", "check_against_measurements": {"summary": "Against published spectra of 18 monolayers on clean conductors (such as those of Bruix et al.), hole barriers were 0.20 eV off (root mean square, and 0.64 at worst), and the change from one channel to another 0.13 eV off, while three monolayer transistors' electron barriers (Xing et al. and Liu et al.) were 0.16 to 0.63 eV under the calculated ones. The change from one contact to another is much less sure: in those spectra it was 0.23 eV off, no better than predicting no change (0.20), and in devices, mostly of thicker flakes that were calculated as one sheet, it was 0.34 eV off against 0.42, a gain that rests on one laboratory's series, with only 5 of 14 large calculated changes measured at half their size or more. One more measured contact gave no result, as its relaxation didn't settle. A later comparison, with one spectrum each of MoSSe, WSSe, PtTe₂, phosphorene, arsenene and PbI₂ (such as that of Sakano et al.), was worse: their hole barriers were 0.38 eV off (0.73 for phosphorene), and a change of channel 0.41 eV, against 0.73 for predicting none. Beyond those, only the dichalcogenides of Mo and W, PtSe₂, InSe and GaSe were compared. The other properties, the metallic compounds and most of the other contacts weren't.", "properties": {"electron barrier": {"bar": "missed, with an error of 0.23 eV in a change of contact in spectra, against 0.20 for predicting no change, though it met the bar in devices and, over all the spectra, for a change of channel", "least_change_taken_as_resolved": "0.45 eV"}, "hole barrier": {"bar": "missed, with an error of 0.23 eV in a change of contact in spectra, against 0.20 for predicting no change, though it met the bar in devices and, over all the spectra, for a change of channel", "least_change_taken_as_resolved": "0.45 eV"}}, "failed": {"a barrier's change between two contacts, against spectra": "an error in a change of 0.23 eV, against a bar of 0.40 and 0.20 for predicting no change, though it beat that against devices"}}, "limits": "This is an ideal, clean and static contact to an undoped sheet, unlike a metal that is evaporated straight onto one. The free sheet's edges are moved rigidly, which leaves out the contact's screening of the gap and the mixing of their states. Barriers read from transistors can be far lower. Only Fe, Co and Ni have spin, and no charge density wave is looked for. The sheet can shift one thin slab's work function by up to about 0.3 eV.", "definitions": "The electron barrier is the sheet's conduction edge less the Fermi level, and the hole barrier the Fermi level less its valence edge. The spacing is between the two facing planes of atoms. The work of separation parts the two without letting either relax.", "free_sheet": {"lattice_A": [3.304, 3.304], "ionisation_energy_eV": 5.622, "electron_affinity_eV": 3.817}, "values": {"electron_barrier_eV": 1.586, "hole_barrier_eV": 0.219, "work_function_of_slab_underside_eV": 5.614, "vacuum_level_change_on_adding_sheet_eV": -0.205, "rigid_work_of_separation_J_per_m2": 0.311, "spacing_between_outer_planes_A": 3.421}, "cells": [{"contact_thickness": "2 layers", "contact_strains": [-0.0038, -0.0038], "area_A2": 122.88, "weight": 1, "values": {"electron_barrier_eV": 1.586, "hole_barrier_eV": 0.219, "work_function_of_slab_underside_eV": 5.614, "vacuum_level_change_on_adding_sheet_eV": -0.205, "rigid_work_of_separation_J_per_m2": 0.311, "spacing_between_outer_planes_A": 3.421}, "largest_force_eV_per_A": 0.02, "structure_from_learned_potential": {"cell_A": [[-3.304, 11.444, 0.0], [-8.259, -8.583, 0.0], [0.0, 0.0, 30.674]], "symbols": ["Mo", "Se", "Se", "Mo", "Se", "Se", "Mo", "Se", "Se", "Mo", "Se", "Se", "Mo", "Se", "Se", "Mo", "Se", "Se", "Mo", "Se", "Se", "Mo", "Se", "Se", "Mo", "Se", "Se", "Mo", "Se", "Se", "Mo", "Se", "Se", "Mo", "Se", "Se", "Mo", "Se", "Se", "Se", "Se", "Se", "Se", "Se", "Se", "Se", "Se", "Se", "Se", "Se", "Se", "Ta", "Ta", "Ta", "Ta", "Ta", "Ta", "Ta", "Ta", "Ta", "Ta", "Ta", "Ta", "Se", "Se", "Se", "Se", "Se", "Se", "Se", "Se", "Se", "Se", "Se", "Se", "Se", "Se", "Se", "Se", "Se", "Se", "Se", "Se", "Se", "Se", "Se", "Se", "Ta", "Ta", "Ta", "Ta", "Ta", "Ta", "Ta", "Ta", "Ta", "Ta", "Ta", "Ta", "Se", "Se", "Se", "Se", "Se", "Se", "Se", "Se", "Se", "Se", "Se", "Se"], "positions_A": [[-14.232, -3.441, 22.014], [-14.237, -1.534, 23.667], [-14.233, -1.537, 20.354], [-15.891, -0.585, 22.01], [-15.891, 1.32, 23.67], [-15.896, 1.323, 20.36], [-17.546, 2.276, 22.019], [-17.542, 4.186, 23.674], [-17.54, 4.188, 20.374], [-12.586, -0.582, 22.011], [-12.585, 1.323, 23.668], [-12.588, 1.323, 20.353], [-14.239, 2.272, 22.014], [-14.232, 4.181, 23.669], [-14.239, 4.176, 20.361], [-15.885, 5.138, 22.021], [-15.884, 7.049, 23.671], [-15.881, 7.042, 20.363], [-10.936, 2.281, 22.01], [-10.933, 4.188, 23.663], [-10.93, 4.186, 20.35], [-12.584, 5.137, 22.008], [-12.584, 7.044, 23.664], [-12.586, 7.044, 20.35], [-14.233, 8.001, 22.012], [-14.238, 9.908, 23.668], [-14.236, 9.911, 20.354], [-7.632, 2.284, 22.02], [-7.63, 4.193, 23.668], [-7.619, 4.19, 20.361], [-9.282, 5.142, 22.006], [-9.285, 7.047, 23.663], [-9.282, 7.05, 20.349], [-10.936, 8.0, 22.006], [-10.94, 9.905, 23.668], [-10.94, 9.916, 20.359], [-12.59, 10.866, 22.014], [-12.59, 12.773, 23.67], [-12.584, 12.778, 20.36], [-0.12, -0.116, 16.836], [-1.769, 5.603, 16.836], [-2.601, 2.276, 16.824], [-3.418, -1.064, 16.828], [-4.251, -4.415, 16.835], [-4.25, 7.986, 16.84], [-5.087, 4.649, 16.825], [-5.899, 1.311, 16.807], [-6.716, -2.03, 16.828], [-7.553, -5.364, 16.834], [-8.386, 3.687, 16.824], [-9.199, 0.349, 16.829], [-2.043, 0.362, 15.167], [-3.7, 6.08, 15.174], [-4.524, 2.749, 15.157], [-5.348, -0.605, 15.159], [-6.176, -3.938, 15.167], [-6.179, 8.462, 15.175], [-7.012, 5.126, 15.164], [-7.837, 1.785, 15.158], [-8.653, -1.557, 15.168], [-9.479, -4.884, 15.166], [-10.313, 4.174, 15.166], [-11.135, 0.834, 15.176], [-0.121, -0.123, 13.506], [-1.776, 5.606, 13.506], [-2.596, 2.269, 13.501], [-3.418, -1.074, 13.505], [-4.249, -4.409, 13.505], [-4.252, 7.988, 13.513], [-5.079, 4.657, 13.504], [-5.902, 1.31, 13.5], [-6.728, -2.031, 13.502], [-7.555, -5.364, 13.503], [-8.386, 3.695, 13.501], [-9.212, 0.352, 13.506], [-4.68, 10.014, 10.327], [-3.028, 4.292, 10.327], [-3.854, 0.954, 10.327], [-4.68, -2.384, 10.327], [-8.81, 5.722, 10.327], [-5.506, 6.676, 10.327], [-6.332, 3.338, 10.327], [-7.158, 0.0, 10.327], [-7.984, -3.338, 10.327], [-8.81, -6.676, 10.327], [-9.636, 2.384, 10.327], [-10.462, -0.954, 10.327], [-1.927, 0.477, 8.672], [-3.579, 6.199, 8.672], [-4.405, 2.861, 8.672], [-5.231, -0.477, 8.672], [-6.057, -3.815, 8.672], [-6.057, 8.583, 8.672], [-6.883, 5.245, 8.672], [-7.708, 1.907, 8.672], [-8.534, -1.43, 8.672], [-9.36, -4.768, 8.672], [-10.186, 4.292, 8.672], [-11.012, 0.954, 8.672], [-4.68, 10.014, 7.0], [-3.028, 4.292, 7.0], [-3.854, 0.954, 7.0], [-4.68, -2.384, 7.0], [-8.81, 5.722, 7.0], [-5.506, 6.676, 7.0], [-6.332, 3.338, 7.0], [-7.158, 0.0, 7.0], [-7.984, -3.338, 7.0], [-8.81, -6.676, 7.0], [-9.636, 2.384, 7.0], [-10.462, -0.954, 7.0]]}, "structure_after_dft": {"cell_A": [[-3.304, 11.444, 0.0], [-8.259, -8.583, 0.0], [0.0, 0.0, 30.674]], "symbols": ["Mo", "Se", "Se", "Mo", "Se", "Se", "Mo", "Se", "Se", "Mo", "Se", "Se", "Mo", "Se", "Se", "Mo", "Se", "Se", "Mo", "Se", "Se", "Mo", "Se", "Se", "Mo", "Se", "Se", "Mo", "Se", "Se", "Mo", "Se", "Se", "Mo", "Se", "Se", "Mo", "Se", "Se", "Se", "Se", "Se", "Se", "Se", "Se", "Se", "Se", "Se", "Se", "Se", "Se", "Ta", "Ta", "Ta", "Ta", "Ta", "Ta", "Ta", "Ta", "Ta", "Ta", "Ta", "Ta", "Se", "Se", "Se", "Se", "Se", "Se", "Se", "Se", "Se", "Se", "Se", "Se", "Se", "Se", "Se", "Se", "Se", "Se", "Se", "Se", "Se", "Se", "Se", "Se", "Ta", "Ta", "Ta", "Ta", "Ta", "Ta", "Ta", "Ta", "Ta", "Ta", "Ta", "Ta", "Se", "Se", "Se", "Se", "Se", "Se", "Se", "Se", "Se", "Se", "Se", "Se"], "positions_A": [[-14.224, -3.44, 21.923], [-14.232, -1.531, 23.573], [-14.227, -1.538, 20.255], [-15.887, -0.586, 21.912], [-15.892, 1.318, 23.574], [-15.9, 1.321, 20.261], [-17.547, 2.277, 21.924], [-17.541, 4.184, 23.586], [-17.545, 4.187, 20.28], [-12.582, -0.579, 21.912], [-12.586, 1.326, 23.572], [-12.588, 1.327, 20.252], [-14.241, 2.272, 21.916], [-14.23, 4.18, 23.575], [-14.243, 4.174, 20.263], [-15.886, 5.134, 21.927], [-15.877, 7.048, 23.578], [-15.878, 7.038, 20.27], [-10.938, 2.288, 21.915], [-10.933, 4.194, 23.57], [-10.928, 4.193, 20.252], [-12.584, 5.139, 21.91], [-12.581, 7.046, 23.567], [-12.585, 7.044, 20.248], [-14.229, 8.003, 21.913], [-14.237, 9.911, 23.572], [-14.236, 9.915, 20.253], [-7.629, 2.286, 21.93], [-7.626, 4.198, 23.58], [-7.613, 4.192, 20.273], [-9.278, 5.146, 21.913], [-9.283, 7.051, 23.568], [-9.279, 7.05, 20.249], [-10.935, 8.002, 21.907], [-10.942, 9.906, 23.573], [-10.945, 9.919, 20.262], [-12.591, 10.871, 21.918], [-12.592, 12.778, 23.579], [-12.585, 12.788, 20.269], [-0.023, -0.01, 16.872], [-1.651, 5.718, 16.872], [-2.478, 2.379, 16.86], [-3.29, -0.937, 16.86], [-4.155, -4.316, 16.868], [-4.144, 8.092, 16.796], [-5.005, 4.766, 16.848], [-5.788, 1.426, 16.751], [-6.619, -1.917, 16.862], [-7.446, -5.261, 16.792], [-8.274, 3.806, 16.847], [-9.08, 0.423, 16.851], [-1.932, 0.486, 15.179], [-3.557, 6.107, 15.186], [-4.343, 2.915, 15.168], [-5.217, -0.577, 15.172], [-6.033, -3.774, 15.174], [-6.156, 8.584, 15.192], [-6.911, 5.244, 15.172], [-7.814, 1.914, 15.166], [-8.533, -1.473, 15.171], [-9.431, -4.749, 15.172], [-10.189, 4.205, 15.172], [-10.962, 1.009, 15.188], [-0.026, -0.016, 13.495], [-1.66, 5.723, 13.488], [-2.477, 2.366, 13.489], [-3.289, -0.95, 13.506], [-4.142, -4.309, 13.497], [-4.144, 8.095, 13.591], [-4.993, 4.771, 13.5], [-5.79, 1.422, 13.567], [-6.625, -1.915, 13.484], [-7.443, -5.26, 13.56], [-8.267, 3.814, 13.489], [-9.096, 0.432, 13.498], [-4.68, 10.014, 10.421], [-3.028, 4.292, 10.421], [-3.854, 0.954, 10.421], [-4.68, -2.384, 10.421], [-8.81, 5.722, 10.421], [-5.506, 6.676, 10.421], [-6.332, 3.338, 10.421], [-7.158, 0.0, 10.421], [-7.984, -3.338, 10.421], [-8.81, -6.676, 10.421], [-9.636, 2.384, 10.421], [-10.462, -0.954, 10.421], [-1.927, 0.477, 8.762], [-3.579, 6.199, 8.762], [-4.405, 2.861, 8.762], [-5.231, -0.477, 8.762], [-6.057, -3.815, 8.762], [-6.057, 8.583, 8.762], [-6.883, 5.245, 8.762], [-7.708, 1.907, 8.762], [-8.534, -1.43, 8.762], [-9.36, -4.768, 8.762], [-10.186, 4.292, 8.762], [-11.012, 0.954, 8.762], [-4.68, 10.014, 7.089], [-3.028, 4.292, 7.089], [-3.854, 0.954, 7.089], [-4.68, -2.384, 7.089], [-8.81, 5.722, 7.089], [-5.506, 6.676, 7.089], [-6.332, 3.338, 7.089], [-7.158, 0.0, 7.089], [-7.984, -3.338, 7.089], [-8.81, -6.676, 7.089], [-9.636, 2.384, 7.089], [-10.462, -0.954, 7.089]]}}], "notes_on_the_results": {"notes": ["the contact's top layer has distorted, by up to 0.10 Å, as in a charge density wave that fits this cell or by the sheet's pull, while the slab's bottom was held flat, so the barriers and the step in the vacuum level include any change that this makes in the contact"]}, "run_times": ["starting structure from the learned potential PET-MAD (111 atoms): 51 s on 16 vCPUs (Intel Xeon).", "r²SCAN+rVV10 relaxation in our DFT code (111 atoms): 1,575 s on 60 vCPUs (AMD EPYC).", "r²SCAN+rVV10 single point in our DFT code (111 atoms): 525 s on 60 vCPUs (AMD EPYC).", "r²SCAN+rVV10 single points on the whole and its two parts in our DFT code (111 atoms): 112 s on 60 vCPUs (AMD EPYC)."]}